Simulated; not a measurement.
{"formula": "Co2PaReO8", "space_group": "Cmmm", "property": "effective masses", "method": {"name": "r²SCAN+U without spin–orbit coupling or phonons, as the bare bands' conductivity masses, averaged over each edge's carriers at 300 K", "program": "The DFT code and BoltzTraP2 26.3.1"}, "notes": ["A carrier's mass is the harmonic mean over directions.", "The distance to the next band is the least at one k-point, among the states within 0.1 eV of the edge.", "The moments are held in their order, which a real crystal may have lost at 300 K. Another order, even of nearly the same energy, can halve or double a heavy mass.", "These masses can depend strongly on the U, and with the same U two codes differed by a quarter in one of our tests. Real carriers in such a crystal may hop as small polarons, which are left out.", "In reality an actinide's 5f bands are much changed by spin–orbit coupling and by correlation, which are left out, so the figures for any edge that is made of them are only a rough guide.", "The remaining notes are on the crystal's structure and ground state.", "Few compounds of Pa have been made, so a missing competing phase is likelier than usual.", "In our tests on oxides, the gap in r²SCAN with a U missed measured ones by 0.5 eV on average, and was about as often too wide as too narrow.", "With spin–orbit coupling a gap in r²SCAN+U is usually too narrow, so it needn't be nearer the real one than the gap without.", "r²SCAN+U can choose the wrong magnetic order, or give one to a crystal that really has none."], "caution": "Some of these results are doubtful; see the notes after them.", "values": {"electron_mass_mₑ": 2.1, "electron_masses_by_direction_mₑ": {"along c": 0.93, "along b": 3.1, "along a": 31}, "electron_density_of_states_mass_mₑ": 4.0, "effective_density_of_conduction_states_at_300_K_per_cm3": 2e+20, "conduction_bottom_at": "Γ", "distance_to_the_next_conduction_band_of_its_spin_eV": 0.37, "hole_mass_mₑ": 3.4, "hole_masses_by_direction_mₑ": {"along c": 2.5, "along a": 2.7, "along b": 9.0}, "hole_density_of_states_mass_mₑ": 8.6, "effective_density_of_valence_states_at_300_K_per_cm3": 6.3e+20, "valence_top_at": "Γ", "distance_to_the_next_valence_band_of_its_spin_eV": 0.03}, "structure": {"cell": {"a": 6.523, "b": 6.635, "c": 6.563}, "sites": [["Co", "4k", 0, 0, 0.2621], ["Pa", "2b", 0.5, 0, 0], ["Re", "2c", 0.5, 0, 0.5], ["O", "4g", 0.1936, 0, 0], ["O", "4h", 0.2175, 0, 0.5], ["O", "8n", 0, 0.3072, 0.2871]], "relaxed_in": "r²SCAN+U (U = 2.3 eV on Co)", "starting_structure": "a calculated one from the Alexandria database"}, "ground_state": {"method": "r²SCAN+U", "program": "dft", "energy_above_hull_meV_per_atom": 48, "magnetic_order": "antiferromagnetic"}, "notes_on_the_results": {"on_the_method": {"known_error": "We have no test on magnets or on bands as narrow as its holes', whose masses depend strongly on the functional and the U, and whose real carriers often hop as small polarons."}}, "run_times": {"this_property": ["r²SCAN+U single point with band energies, 5 runs (12 atoms, 256 k-points, spin-polarised): from 59 s (bands at 80 k-points) to 1.8 min (bands at 285 k-points) on 16 vCPUs (Intel Xeon), summing to 6.6 min.", "BoltzTraP2, band interpolation and Boltzmann transport (12 atoms, 14 bands, 583 irreducible k-points): 8 s on 4 vCPUs (AMD EPYC).", "Together these used 1.8 vCPU-hours."]}}